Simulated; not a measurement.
{"formula": "LaMn2Ge2", "space_group": "I4/mmm", "property": "phonon-limited electrical resistivity", "method": {"name": "Harmonic phonons and their coupling to each spin's electrons by linear response in PBEsol, without spin–orbit coupling, and then the Boltzmann equation with the spins held in the ground state's order, whose result our own script scales to the converged plasma energies", "program": "dft", "known_error": "It leaves out magnons and disorder of the spins, and in our tests it gave 0.24 to 0.79 times the measured resistivities of seven magnets that are ordered at 300 K, and Fe's current a polarisation of 21%, against 77% measured in a film (arXiv:2412.20531)."}, "notes": ["The mesh of phonons stands for a supercell 12 Å wide.", "Magnons and disorder of the spins are left out. They add to the resistivity and mix the two spins' currents, the more so the nearer the ordering temperature is, which isn't calculated here.", "A magnet's phonons are interpolated plainly, with no correction from the mesh for the Fermi surface, which can put λ a fifth or more off.", "These numbers are for spins that are held in order, which can itself make directions differ. If the real crystal orders only below 300 K, or not at all, then at 300 K its current isn't polarised, and any disordered moments may scatter more than the phonons do.", "It's in PBEsol since the DFT code's linear response in r²SCAN doesn't take magnets.", "The remaining notes are on the crystal's structure and ground state.", "r²SCAN can give a metal moments that are too large, or that the real one lacks, and can choose the wrong order.", "r²SCAN's large moments on Mn made several metals' volumes over 5% too large in our tests."], "caution": "Some of these results are doubtful; see the notes after them.", "values": {"resistivity_300K_microohm_cm": 200, "resistivity_by_axis_300K_microohm_cm": {"a": 180, "c": 270}, "current_weighted_mean_free_path_300K_nm": 1.7, "size_of_the_currents_spin_polarisation_percent": 0, "carriers_by_spin": {"each": {"plasma_energy_eV": 1.1, "states_at_fermi_level_per_eV_per_atom": 0.5, "electron_phonon_coupling_lambda": 0.47, "transport_electron_phonon_coupling": 0.5}}}, "structure": {"cell": {"a": 4.235, "c": 11}, "sites": [["La", "2a", 0, 0, 0], ["Mn", "4d", 0, 0.5, 0.25], ["Ge", "4e", 0, 0, 0.3798]], "relaxed_in": "r²SCAN", "starting_structure": "a calculated one from the Materials Project"}, "measured": ["The measured Néel temperature is 425 K, with a ferromagnetic component too below 325 K (quoted by Siebeneichler et al., Scientific Reports, 2022)."], "ground_state": {"method": "r²SCAN", "program": "dft", "energy_above_hull_meV_per_atom": 0, "magnetic_order": "antiferromagnetic"}, "notes_on_the_results": {"notes": ["The values aren't for the structure given, but for the one to which it relaxes again in PBEsol, where its volume is 8.7% smaller. The moments within its atoms' spheres are 26% below the ground state's.", "The resistivity that is given without an axis is the inverse of the conductivity's mean over directions, any mean free path is a mean too, and each plasma energy a root mean square. The mean free path is so short that a real crystal's resistivity would begin to saturate.", "The two spins conduct alike along every direction, so the current isn't polarised.", "Any mean free path isn't scaled to the converged plasma energies, and its convergence wasn't checked. With an eighth of the points on the mesh for the Fermi surface, the resistivity differs by up to 5%. For any spin that carries much of the current, the full mesh's density of states is within 3% of the converged one. The phonons' own mesh wasn't refined. The phonons were calculated directly at none of the wavevectors that would double the magnetic cell, so an instability there could be missed.", "In PBEsol the crystal relaxed again to a volume 9% smaller than the ground state's. So a difference from a value for the structure given may be partly the structure's.", "The remaining notes are on the crystal's structure and ground state.", "In its magnetic order, a distortion shifts atoms by up to 0.03 Å, which is averaged out in the structure that is given."]}, "run_times": {"this_property": ["PBEsol single point, 2 runs (20 atoms, spin-polarised): 9 s (32 k-points) and 29 s (288 k-points) on 4 vCPUs.", "PBEsol relaxation (20 atoms, 98 k-points, spin-polarised, 6 steps): 33 s on 4 vCPUs (Intel Xeon 6975P-C).", "PBEsol DFPT electron–phonon coupling with its ground state and Boltzmann resistivity (20 atoms, 243 k-points, 9-point q-mesh, 4,608-point fine k- and q-mesh, spin-polarised): 7.6 h on 60 vCPUs (Intel Xeon).", "Together these used 457 vCPU-hours."]}}